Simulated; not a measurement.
{"formula": "SiP2O7", "space_group": "P2_1/c", "property": "lattice thermal conductivity", "of": {"temperature_K": 600}, "method": {"name": "the phonons' Boltzmann equation with three-phonon, four-phonon and isotope scattering, and wave-like tunnelling between branches, on forces from r²SCAN", "program": "The DFT code, phono3py 4.13 and FourPhonon 1.3, with our own scripts for the force constants", "known_error": "In our test of r²SCAN near 300 K on 44 crystals that are bonded in three dimensions, it lay typically 13% above single crystals' measured values and 50% above polycrystals', and one in ten was off by a factor of 2."}, "notes": ["The crystal is taken as perfectly ordered, and any mixing of its elements on one kind of site, as in a solid solution, would usually lower the conductivity, and greatly if their masses differ widely.", "The conductivity is a mean over directions, for the perfect lattice as it is at 0 K, whether or not that survives to this temperature.", "The force constants were fitted to the forces in 70 randomly displaced supercells, with Born charges found by perturbation theory with r²SCAN.", "The strongest bonds set the cubic forces' share, which says little of a loosely held atom.", "The carriers' medians are weighted by the heat that each mode carries, and that of the free path needn't be the product of the other two. These medians follow whichever modes still carry the heat, so more scattering can raise them.", "Branches are counted from the lowest at each wavevector.", "The phonons' mesh has 315 wavevectors, and a listed mode's share of the heat is that of all its equivalent wavevectors together. The modes nearest Γ also stand for the longer waves that the mesh misses, so their shares, and those of the lowest frequencies, depend on the mesh.", "Tunnelling between branches is in the conductivity, and is left out of the shares of the heat and of the medians.", "An element's sites are numbered in the order in which the structure lists them.", "Wavevectors q are in the reciprocal axes of the conventional cell.", "The remaining notes are on the crystal's structure and ground state.", "The gap in r²SCAN is typically 20 to 30% too narrow, by our tests."], "caution": "The crystal's structure or ground state is in some doubt; see the notes after the results.", "values": {"conductivity_W_per_m_K": 10, "conductivity_by_axis_W_per_m_K": {"a": 12, "b": 7.9, "c": 10}, "principal_conductivities_W_per_m_K": [7.9, 9.4, 12], "isotopically_pure_conductivity_W_per_m_K": 10, "conductivity_in_100_nm_grains_W_per_m_K": 7.3, "conductivity_by_axis_within_one_100_nm_grain_W_per_m_K": {"a": 8.9, "b": 6.1, "c": 7.4}, "frequency_below_which_heat_is_carried_in_100_nm_grains_cm-1": {"50%": 149, "90%": 440}, "percent_of_heat_by_the_lowest_three_branches_in_100_nm_grains": 55, "lattice_thermal_diffusivity_mm2_per_s": 2.7, "isochoric_heat_capacity_MJ_per_m3_K": 3.64, "heat_carriers": {"median_free_path_nm": 26, "median_speed_km_per_s": 5.0, "median_lifetime_ps": 4.2, "percent_of_heat_capacity_that_carries_half_the_heat": 0.74}, "frequency_below_which_heat_is_carried_cm-1": {"50%": 118, "90%": 381}, "percent_of_heat_by_frequency_cm-1": {"0 to 100": 40, "100 to 150": 23, "150 to 200": 11, "200 to 250": 7, "250 to 300": 5, "300 to 350": 2, "350 to 400": 2, "400 to 450": 3, "450 to 500": 2, "over 500": 5}, "percent_of_heat_by_branch": {"1": 20, "2": 27, "3": 20, "4": 4, "5": 3, "6": 2, "7 to 60": 25}, "modes_that_carry_the_most_heat": [{"branch": 3, "at": "q = (0, 0, 1/7)", "equivalent_wavevectors": 2, "frequency_cm-1": 70, "speed_km_per_s": 9.0, "lifetime_ps": 22, "percent_of_heat": 4.3}, {"branch": 3, "at": "q = (1/9, 0, 0)", "equivalent_wavevectors": 2, "frequency_cm-1": 92, "speed_km_per_s": 10, "lifetime_ps": 14, "percent_of_heat": 3.9}, {"branch": 2, "at": "q = (1/9, 0, −1/7)", "equivalent_wavevectors": 2, "frequency_cm-1": 60, "speed_km_per_s": 6.2, "lifetime_ps": 28, "percent_of_heat": 2.9}, {"branch": 2, "at": "q = (0, 1/5, 0)", "equivalent_wavevectors": 2, "frequency_cm-1": 55, "speed_km_per_s": 5.6, "lifetime_ps": 27, "percent_of_heat": 2.6}, {"branch": 3, "at": "q = (1/9, 0, −1/7)", "equivalent_wavevectors": 2, "frequency_cm-1": 112, "speed_km_per_s": 10, "lifetime_ps": 8.0, "percent_of_heat": 2.2}, {"branch": 2, "at": "q = (1/9, 0, 0)", "equivalent_wavevectors": 2, "frequency_cm-1": 57, "speed_km_per_s": 6.6, "lifetime_ps": 17, "percent_of_heat": 2.1}, {"branch": 2, "at": "q = (1/9, 1/5, 0)", "equivalent_wavevectors": 4, "frequency_cm-1": 78, "speed_km_per_s": 6.0, "lifetime_ps": 11, "percent_of_heat": 2.0}, {"branch": 2, "at": "q = (1/9, 0, 1/7)", "equivalent_wavevectors": 2, "frequency_cm-1": 72, "speed_km_per_s": 5.2, "lifetime_ps": 30, "percent_of_heat": 1.7}], "heat_capacity_weighted_anharmonic_linewidth_percent_of_frequency": 1.6, "cubic_forces_at_classical_thermal_displacements_percent_of_harmonic": 16, "four_phonon_percent_of_heat_carrying_phonons_scattering": 8, "tunnelling_percent_of_conductivity": 9}, "structure": {"cell": {"a": 4.307, "b": 7.156, "c": 6.294, "beta": 103.78}, "sites": [["Si", "2a", 0, 0, 0], ["P", "4e", 0.3871, 0.1117, 0.6833], ["O", "2d", 0.5, 0, 0.5], ["O", "4e", 0.1495, 0.5107, 0.2626], ["O", "4e", 0.2359, 0.207, 0.0913], ["O", "4e", 0.3102, 0.6433, 0.639]], "relaxed_in": "r²SCAN", "starting_structure": "a calculated one from the Materials Project"}, "ground_state": {"method": "r²SCAN", "program": "dft", "energy_above_hull_meV_per_atom": 63, "magnetic_order": "none"}, "notes_on_the_results": {"notes": ["The direction of the lowest principal value lies along b.", "The conductivity would be 9% higher without four-phonon scattering, and unchanged in the relaxation-time approximation.", "Our own correction for the longest sound waves, which phono3py's mesh samples poorly, gives 15% of the conductivity.", "The grains' walls are taken to scatter every phonon. The conductivity in grains includes 0.87 W/(m K) of tunnelling, which was calculated again with the walls' scattering added to the modes' widths. The values by axis within one grain include tunnelling.", "Tunnelling isn't calculated again for the mean values without four-phonon scattering and with one isotope of each element, but is held at 0.86 W/(m K).", "By the fitted force constants, the lowest optical mode at Γ is 160 cm⁻¹, with 71% of its kinetic energy on O (21% on O1 and 19% on O2), 16% on Si and 14% on P; and the lowest mode of the waves that double the cell, at q = (0, 1/2, 0), is 115 cm⁻¹, moving the atoms mostly along a, with 63% of its kinetic energy on O (20% on O2 and 18% on O3), 24% on P and 13% on Si. A mode can be low because its atoms are heavy, so these shares needn't show which atom is held most loosely.", "A separate calculation of its harmonic spectrum, by frozen waves, found no imaginary mode at its own wavevectors.", "The remaining notes are on the crystal's structure and ground state.", "The crystal lies 63 meV per atom above another structure of this formula, a measured one (COD 8103663) in space group P2_1/c too but with its atoms arranged differently."]}, "run_times": {"this_property": ["Drawing of randomly displaced supercells: 3 s on 4 vCPUs (AMD EPYC).", "r²SCAN single point, 50 runs: from 6 s (80 atoms, 2×2×2 k-mesh) to 15 s (100 atoms, 2×2×2 k-mesh) on 16 vCPUs (AMD EPYC), summing to 8.7 min.", "r²SCAN single point, 24 runs: from 10 s (60 atoms, 4 k-points) to 18 s (80 atoms, 4 k-points) on 4 vCPUs (AMD EPYC), summing to 5.9 min.", "r²SCAN DFPT permittivity and Born charges with their ground state (20 atoms, 48 k-points, further k-points of its own for the field's response): 11 s on 16 vCPUs (AMD EPYC).", "phono3py and FourPhonon, phonon Boltzmann transport with three-phonon scattering and randomly sampled four-phonon processes, after a fit of force constants to given forces (20 atoms, 315 three-phonon q-points): 5.2 min on 16 vCPUs (AMD EPYC).", "Together these used 4.2 vCPU-hours."]}}